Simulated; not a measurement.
{"formula": "CsCuAmSe3", "space_group": "Cmcm", "property": "band gap", "method": {"name": "HSE06, without phonons or spin–orbit coupling", "program": "dft", "known_error": "In our tests HSE06 left no gap in two magnets that are measured to have one of about 1 eV or more."}, "notes": ["The calculation keeps the crystal's symmetry, so it could miss a gap that needs orbitals or charges to order, or atoms to pair.", "The remaining notes are on the crystal's structure and ground state.", "Nearly all the compounds of Am from which the hull is built are copies of like elements' compounds, so a missing competing phase is likelier than usual.", "A partly filled 5f shell has several states in r²SCAN, and a calculation can end in one that is up to 0.1 eV per atom above the lowest, with another gap and another ranking of the magnetic orders. In our tests against measurement, r²SCAN bound trivalent americium too weakly, by about 0.8 eV for each Am atom, and tetravalent by 0.4. So it can make americium divalent where it really isn't.", "The ground state's moments on americium are the spins alone, without the orbital moments that spin–orbit coupling brings. In trivalent americium, the usual kind, the orbital moment cancels the spin, so americium may really have no moment.", "r²SCAN puts the filled 5f levels of americium too high and the empty ones too low, which can close a gap.", "r²SCAN+rVV10 can give a metal moments that are too large, or that the real one lacks, and can choose the wrong order."], "caution": "Some of these results are doubtful; see the notes after them.", "structure": {"cell": {"a": 4.127, "b": 15.645, "c": 10.772}, "sites": [["Cs", "4c", 0, 0.2609, 0.25], ["Cu", "4c", 0, 0.5392, 0.25], ["Am", "4a", 0, 0, 0], ["Se", "4c", 0, 0.9482, 0.25], ["Se", "8f", 0, 0.3808, 0.5609]], "relaxed_in": "r²SCAN+rVV10", "starting_structure": "a guess, made by putting other elements into another crystal's structure, with its cell estimated from like compounds, by learned potentials and a fit to DFT's volumes"}, "values": {"band_gap_eV": 0.0}, "ground_state": {"method": "r²SCAN+rVV10", "program": "dft", "energy_above_hull_meV_per_atom": 0, "band_gap_eV": 0.0, "band_gap_with_spin_orbit_eV": 0.0, "magnetic_order": "antiferromagnetic", "kind_of_order_is_decided_in_this_method": false}, "notes_on_the_results": {"notes": ["HSE06's state is the lower of two that were found with the d or f orbitals filled differently, by 7 meV per atom.", "The remaining notes are on the crystal's structure and ground state.", "The magnetic order is undecided, since the lowest states are too close to rank with confidence."]}, "run_times": {"this_property": ["HSE06 single point with band energies, 3 runs (24 atoms, 12 k-points, bands at 10 k-points, spin-polarised): 27 to 66 min each on 32 vCPUs (Intel Xeon), summing to 2.2 h.", "PBEsol+U single point, with its SCF unconverged, 2 runs (24 atoms, 6 k-points, spin-polarised): 4.4 to 9.2 min each on 4 vCPUs (Intel Xeon).", "PBEsol+U single point (24 atoms, 6 k-points, spin-polarised): 3.5 min on 16 vCPUs (Intel Xeon).", "PBEsol+U single point, 2 runs (24 atoms, 6 k-points, spin-polarised): 99 s to 1.8 min each on 4 vCPUs (Intel Xeon).", "PBEsol+U search for the lowest filling of the orbitals (24 atoms, 6 k-points, spin-polarised, light settings): 9.6 min on 4 vCPUs (Intel Xeon).", "HSE06 single point with band energies, with its SCF unconverged, 3 runs (24 atoms, 12 k-points, bands at 10 k-points, spin-polarised): 8.7 to 13 min each on 32 vCPUs (Intel Xeon), summing to 31 min.", "Together these used 89 vCPU-hours."]}}